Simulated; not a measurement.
{"formula": "PtS2", "space_group": "R-3m", "property": "point defect", "of": {"defect": "N on S's site"}, "method": {"name": "HSE06 supercell at one k-point, with the atoms held where r²SCAN+rVV10 left them after a search in PBEsol, and corrected for its size", "program": "VASP 6.6.1, with our DFT code for the band gap and the permittivities, and pydefect 0.10.1 for the correction"}, "notes": ["Charges from +1 to −1 were calculated, in a supercell of 48 atoms whose images lie 9.8 Å apart. There, at one mean-value k-point, away from Γ, VASP relaxed nine defect structures with PBEsol, and then, with r²SCAN+rVV10, the best at each charge that the defect held. A relaxation stops, often at its first step in the second functional, once it is predicted to gain under 4 meV more in the first or 8 meV in the second, and that gain is counted. One that runs out of steps may have up to 50 meV left. The size correction (after Kumagai and Oba) uses a static permittivity of 6.2 to 15.1 by axis.", "Only the nearest neighbours are listed, so longer bonds may be left out.", "The remaining notes are on the crystal's structure and ground state.", "The gap in r²SCAN+rVV10 is typically 20 to 30% too narrow, by our tests."], "structure": {"cell": {"a": 3.529, "c": 16.569}, "sites": [["Pt", "3a", 0, 0, 0], ["S", "6c", 0, 0, 0.2583]], "relaxed_in": "r²SCAN+rVV10", "starting_structure": "a calculated one from the Open Quantum Materials Database"}, "values": {"host_band_gap_eV": 1.76, "stable_charges": [0, -1], "transition_levels": [{"charges": "0/-1", "above_valence_band_eV": 1.41, "below_conduction_band_eV": 0.35}]}, "ground_state": {"method": "r²SCAN+rVV10", "program": "our DFT code", "energy_above_hull_meV_per_atom": 9, "magnetic_order": "none"}, "notes_on_the_results": {"notes": ["VASP then ran HSE06 on four of the defect's structures and on the perfect cell, with the atoms held. Those are the states that were stable in r²SCAN or might become so, and the hybrid hasn't tested any other charge. The valence-band top is the perfect cell's highest level, moved by r²SCAN's step from its k-point to the true top, and the gap of 1.8 eV is HSE06's by our DFT code. These values leave out spin–orbit coupling, which widens the ground state's gap by 0.02 eV.", "As the Fermi level rises through the gap, the defect's charge goes from 0 to −1. (0/−1) lies 1.41 eV above the valence-band top and 0.35 eV below the conduction-band bottom. No positive state was found to be stable in the gap (though the crossing (+1/0) lies only 0.36 eV inside the valence band).", "Counting from the valence-band top, the study from r²SCAN+rVV10's energies, in the same gap, has (0/−1) at 1.38 eV.", "At a charge of −1, it has 3 Pt at 2.14 Å, where S had 3 Pt at 2.39 Å, and lies 0.4 Å off the site. At a charge of 0, with one unpaired electron and 78% of the atoms' spin on one N, it has 3 Pt at 2.09 Å, where S had 3 Pt at 2.39 Å, and lies 0.6 Å off the site.", "The remaining notes are on the crystal's structure and ground state.", "The crystal lies 9 meV per atom above another structure of this formula, a measured one (COD 1541044) in space group P-3m1."], "on_the_method": {"known_error": "Only two deep acceptors' levels were checked, which were 0.06 and 0.13 eV deeper than measured."}}, "run_times": {"this_property": ["Our DFT code, r²SCAN single point, 2 runs (3 atoms): 4 s (196 k-points) and 9 s (784 k-points) on 4 vCPUs.", "Our DFT code, r²SCAN single point with band energies, 2 runs (3 atoms, 196 k-points): 4 s (bands at 31 k-points) and 5 s (bands at 100 k-points) on 4 vCPUs (Intel Xeon).", "Our DFT code, HSE06 single point with band energies, 2 runs (3 atoms, 256 k-points): 11 s (bands at 1 k-point) and 16 s (bands at 4 k-points) on 16 vCPUs.", "Our DFT code, r²SCAN single point with band energies (3 atoms, 320 k-points, bands at 4 k-points): 4 s on 4 vCPUs (AMD EPYC).", "Our DFT code, r²SCAN DFPT Γ-point phonons, permittivity and Born charges with their ground state (3 atoms, 392 k-points, further k-points of its own for the field's response): 26 s on 4 vCPUs (Intel Xeon).", "pydefect, finite-size charge corrections, 15 runs: 2 to 3 s each on 4 vCPUs (AMD EPYC), summing to 33 s.", "Its runs, timed or not, include those on the perfect crystal, and the semilocal search for the defect's structures."]}}